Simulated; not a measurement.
{"formula": "CuInHfTe3", "space_group": "P2_1/m", "property": "effective masses", "method": {"name": "r²SCAN+rVV10 without spin–orbit coupling or phonons, as the bare bands' conductivity masses, averaged over each edge's carriers at 300 K", "program": "The DFT code and BoltzTraP2 26.3.1", "known_error": "In our tests against HSE06 with spin–orbit coupling, r²SCAN's mean masses were 8% off for the electrons of 12 semiconductors and 13% off for the holes of nine, which were mostly too light."}, "notes": ["A carrier's mass is the harmonic mean over directions.", "The distance to the next band is the least at one k-point, among the states within 0.1 eV of the edge.", "Spin–orbit coupling on its heavy atoms can change the masses markedly.", "Coordinates of k are in the reciprocal axes of the conventional cell.", "The remaining notes are on the crystal's structure and ground state.", "The ground state's two gaps alone don't show whether spin–orbit coupling has inverted the bands.", "r²SCAN+rVV10 puts Cu's and Ag's filled d levels too high, so such a compound's gap is typically 0.6 to 1.1 eV too narrow, and can close."], "values": {"electron_mass_mₑ": 0.5, "electron_masses_by_direction_mₑ": {"along b": 0.29, "at 19° from a": 0.6, "at 19° from the normal to the ab plane": 1.1}, "electron_density_of_states_mass_mₑ": 0.83, "effective_density_of_conduction_states_at_300_K_per_cm3": 1.9e+19, "conduction_bottom_at": "near k = (0.13, 0, 0.12)", "distance_to_the_next_conduction_band_eV": 0.07, "hole_mass_mₑ": 0.53, "hole_masses_by_direction_mₑ": {"at 7° from [10−1]": 0.39, "along b": 0.55, "at 21° from [101]": 0.77}, "hole_density_of_states_mass_mₑ": 1.2, "effective_density_of_valence_states_at_300_K_per_cm3": 3.2e+19, "valence_top_at": "near k = (0.3, 0.06, −0.35)", "distance_to_the_next_valence_band_eV": 0.08}, "structure": {"cell": {"a": 8.419, "b": 4.05, "c": 10.574, "beta": 111.02}, "sites": [["Cu", "2e", 0.0815, 0.25, 0.1034], ["In", "2e", 0.2885, 0.25, 0.8019], ["Hf", "2e", 0.7086, 0.25, 0.6734], ["Te", "2e", 0.0597, 0.25, 0.343], ["Te", "2e", 0.5587, 0.25, 0.3731], ["Te", "2e", 0.7513, 0.25, 0.948]], "relaxed_in": "r²SCAN+rVV10", "starting_structure": "a calculated one from the Alexandria database"}, "ground_state": {"method": "r²SCAN+rVV10", "program": "dft", "energy_above_hull_meV_per_atom": 76, "magnetic_order": "none"}, "run_times": {"this_property": ["r²SCAN+rVV10 single point with band energies, 6 runs (12 atoms, 70 k-points): from 16 s (bands at 50 k-points) to 60 s (bands at 320 k-points) on 16 vCPUs (Intel Xeon), summing to 4.4 min.", "r²SCAN+rVV10 single point with band energies (12 atoms, 70 k-points, bands at 2 k-points): 25 s on 4 vCPUs (Intel Xeon).", "BoltzTraP2, band interpolation and Boltzmann transport (12 atoms, 5 bands, 783 irreducible k-points): 19 s on 4 vCPUs (AMD EPYC).", "Together these used 73 vCPU-minutes."]}}